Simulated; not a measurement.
{"formula": "YFeIr", "space_group": "Imma", "property": "Bader charges", "method": {"name": "r²SCAN, with Bader's analysis of the density", "program": "our DFT code", "known_error": "In our tests on over 100 crystals, our DFT code's and VASP's mean charges of an element differed by 0.01 e in the median, and by about 0.3 e at most, in perchlorates, where our DFT code's match a calculation with all the electrons."}, "notes": ["A Bader charge is not an oxidation state: in a salt it's usually smaller, and in an alloy it also counts how the atoms share the space.", "Our own script averages the atoms' charges, and gives any maximum of the density on a bond between two like atoms of a non-metal or metalloid to those atoms.", "Electrons between the atoms, as in an electride, count as an atom's unless the density has a maximum there.", "The values leave out spin–orbit coupling.", "The remaining notes are on the crystal's structure and ground state.", "r²SCAN puts the magnetic metals Cr, Fe and Co too low in energy beside many of their compounds, so one that has been made can seem unstable, most of all where that element is among its competing phases.", "r²SCAN can give a metal moments that are too large, or that the real one lacks, and can choose the wrong order."], "values": {"mean_charges_e": {"Y": 1.61, "Fe": 0.02, "Ir": -1.63}, "mean_basin_volumes_Å3": {"Y": 14.3, "Fe": 14.1, "Ir": 23.5}}, "structure": {"cell": {"a": 5.097, "b": 5.591, "c": 7.292}, "sites": [["Y", "4e", 0, 0.25, 0.6247], ["Fe", "4c", 0.25, 0.25, 0.25], ["Ir", "4a", 0, 0, 0]], "relaxed_in": "r²SCAN", "starting_structure": "a calculated one, made by putting other elements into a structure from the Materials Project or the Crystallography Open Database and relaxing it with the learned potential PET-OMat"}, "ground_state": {"method": "r²SCAN", "program": "our DFT code", "energy_above_hull_meV_per_atom": 4, "magnetic_order": "ferromagnetic"}, "run_times": {"this_property": ["Our DFT code, r²SCAN single point with Bader charges (6 atoms, 1,024 k-points, spin-polarised): 29 s on 16 vCPUs (AMD EPYC)."]}}